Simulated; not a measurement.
{"formula": "HfV2Al4", "space_group": "I4/mmm", "property": "relaxed structure and formation energy", "method": {"name": "r²SCAN", "program": "dft", "known_error": "On magnetic metals in our tests, it missed measured formation enthalpies by 0.08 eV per atom and volumes by 2% on average. Its competing phases and elements may have used any of our builds. Put on one zero, their energies agreed within 0.13 meV per atom in nine of ten, but about one magnetic run in fifty ended in another state."}, "notes": ["A learned potential took the relaxation's first steps, and DFT finished it. No distortion of lower symmetry was looked for, except any that an order of spins or orbitals brings, so the crystal may be unstable against one.", "In our tests the cohesive energies of 22 transition metals missed by 0.4 eV per atom on average, and a compound carries its elements' errors in proportion.", "The states at the Fermi level are averaged over about 0.1 eV.", "The formation energy is relative to hcp Hf, bcc V and fcc Al.", "Our list of phases has no other structure of this formula, so none was compared."], "caution": "Some of these results are doubtful; see the notes after them.", "values": {"formation_energy_eV_per_atom": -0.425, "energy_above_hull_meV_per_atom": 0, "cohesive_energy_eV_per_atom": 4.72, "band_gap_eV": 0.0, "states_at_fermi_level_per_eV_per_atom": 0.25, "unenhanced_sommerfeld_coefficient_mJ_per_K2_per_mol_of_atoms": 0.6, "density_g_per_cm3": 5.83, "volume_Å3_per_atom": 15.8, "magnetic_order": "antiferromagnetic", "kind_of_order_is_decided_in_this_method": true, "net_moment_μB_per_formula_unit": 0.0, "formation_energy_with_spin_orbit_eV_per_atom": -0.425, "band_gap_with_spin_orbit_eV": 0.0, "states_at_fermi_level_with_spin_orbit_per_eV_per_atom": 0.24, "dimensions_of_bonding": 3, "is_polar": false, "nearest_neighbours_Å": {"Al–Al": 2.58, "V–V": 2.58, "Hf–Al": 2.81}, "neighbours": {"Hf": "12 Al (4 at 2.81 and 8 at 3.16 Å) and 8 V at 3.52 Å", "V": "2 V at 2.58 Å, 8 Al at 2.70 Å and 4 Hf at 3.52 Å", "Al": "4 Al (2 at 2.58 and 2 at 2.76 Å), 4 V at 2.70 Å and 3 Hf (1 at 2.81 and 2 at 3.16 Å)"}, "lowest_mixture_of_other_formulas": [{"formula": "VAl", "space_group": "P2_1/m", "share_of_atoms": 0.571, "formation_energy_eV_per_atom": -0.351, "structure_is_from": "OQMD"}, {"formula": "HfAl2", "space_group": "P6_3/mmc", "share_of_atoms": 0.429, "formation_energy_eV_per_atom": -0.512, "structure_is_from": "the Materials Project"}], "energy_above_that_mixture_meV_per_atom": -6}, "structure": {"cell": {"a": 6.549, "c": 5.156}, "sites": [["Hf", "2a", 0, 0, 0], ["V", "4d", 0, 0.5, 0.25], ["Al", "8h", 0.3033, 0.3033, 0]], "relaxed_in": "r²SCAN", "before_relaxation": {"source": "a calculated one, made by putting other elements into a structure from the Materials Project or the Crystallography Open Database and relaxing it with the learned potential PET-OMat", "space_group": "I4/mmm", "cell": {"a": 6.585, "c": 5.092}, "sites": [["Hf", "2a", 0, 0, 0], ["V", "4d", 0, 0.5, 0.25], ["Al", "8h", 0.3028, 0.3028, 0]]}}, "notes_on_the_results": {"notes": ["The values with spin–orbit coupling rest on a further run, with no atom moved and the spins started along c. All the others leave it out. The coupling's change in the states at the Fermi level is only rough, above all near a band's edge, since its tetrahedra aren't corrected for the bands' curvature.", "The hull is built from a list of measured and predicted phases of these elements, in the same method. Most of those were relaxed by a learned potential and then loosely by DFT, which in a few left the potential's cell as it was. Where a further search of such a phase's structure and magnetic order ended lower and lowers the hull, that result counts.", "The relaxed crystal is itself among the listed phases, one built by analogy with a form of HfV₂Ga₄.", "Only some starts reach its moments, and DFT often gives such a metal moments that the real one lacks, so this one's may not be real.", "It has no gap, as the valence and conduction bands overlap, by at least 0.45 eV.", "With spin–orbit coupling it has no gap, as the valence and conduction bands overlap by at least 0.42 eV. Without it there is none, as they overlap by at least 0.45 eV. The two overlaps come from different k-points, so a change in them needn't all be the coupling's."]}, "run_times": {"relaxation_and_ground_state": ["The learned potential PET-OMat, first guess at the structure, which DFT may not use (7 atoms): 8 s on 4 vCPUs (AMD EPYC).", "r²SCAN single point, 14 runs: from 6 s (7 atoms, 320 k-points, light settings) to 27 s (14 atoms, 160 k-points, spin-polarised, light settings) on 4 vCPUs (AMD EPYC), summing to 3.4 min.", "r²SCAN single point, 3 runs (14 atoms, spin-polarised): from 14 s to 17 s (both of those: 180 k-points, light settings) on 16 vCPUs (AMD EPYC), summing to 47 s.", "r²SCAN relaxation, 2 runs (7 atoms): 12 s (320 k-points, 5 steps) and 14 s (7×7×7 k-mesh, 6 steps) on 4 vCPUs (AMD EPYC).", "r²SCAN relaxation (14 atoms, 160 k-points, spin-polarised, 6 steps): 18 s on 16 vCPUs (AMD EPYC).", "r²SCAN single point with band energies, 4 runs (14 atoms, 384 k-points, spin-polarised): from 14 s (bands at 27 k-points) to 33 s (bands at 335 k-points) on 16 vCPUs (AMD EPYC), summing to 89 s.", "r²SCAN single point with density of states (14 atoms, 108 k-points, 864-point k-mesh for the density of states, spin-polarised): 15 s on 16 vCPUs (AMD EPYC).", "r²SCAN+SOC single point with density of states (14 atoms, 108 k-points, 864-point k-mesh for the density of states): 99 s on 16 vCPUs (AMD EPYC).", "r²SCAN+SOC single point with band energies (14 atoms, 108 k-points, bands at 13 k-points): 72 s on 16 vCPUs (AMD EPYC).", "Together these used 1.8 vCPU-hours."]}}